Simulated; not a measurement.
{"formula": "Ca5Au6", "space_group": "Immm", "property": "Bader charges", "method": {"name": "r²SCAN, with Bader's analysis of the density", "program": "our DFT code", "known_error": "In our tests on over 100 crystals, our DFT code's and VASP's mean charges of an element differed by 0.01 e in the median, and by about 0.3 e at most, in perchlorates, where our DFT code's match a calculation with all the electrons."}, "notes": ["Sites are numbered by element in the order of the structure's list, and are given only where an element's atoms differ by 0.05 e or more.", "A Bader charge is not an oxidation state: in a salt it's usually smaller, and in an alloy it also counts how the atoms share the space.", "Our own script averages the atoms' charges, and gives any maximum of the density on a bond between two like atoms of a non-metal or metalloid to those atoms.", "Electrons between the atoms, as in an electride, count as an atom's unless the density has a maximum there.", "The values leave out spin–orbit coupling."], "values": {"mean_charges_e": {"Ca": 1.42, "Au": -1.18}, "charges_of_unlike_sites_e": {"Ca1": 1.42, "Ca2": 1.45, "Ca3": 1.38}, "mean_basin_volumes_Å3": {"Ca": 14.0, "Au": 35.2}}, "structure": {"cell": {"a": 5.074, "b": 7.349, "c": 15.106}, "sites": [["Ca", "2a", 0, 0, 0], ["Ca", "4i", 0, 0, 0.3615], ["Ca", "4j", 0.5, 0, 0.1761], ["Au", "4h", 0, 0.295, 0.5], ["Au", "8l", 0, 0.2187, 0.1818]], "relaxed_in": "r²SCAN", "starting_structure": "a calculated one from the Alexandria database"}, "ground_state": {"method": "r²SCAN", "program": "our DFT code", "energy_above_hull_meV_per_atom": 114, "magnetic_order": "none"}, "run_times": {"this_property": ["Our DFT code, r²SCAN single point with Bader charges (11 atoms, 320 k-points): 56 s on 4 vCPUs (Intel Xeon)."]}}